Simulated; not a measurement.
{"material": "amorphous Si₄₀Al₃₁Hf₂₉ oxynitride with 10% N", "nominal_atomic_percent": {"Al": 11.24, "Hf": 10.52, "N": 6.37, "O": 57.36, "Si": 14.51}, "how_its_cells_were_made": "The learned potential PET-MAD-S 1.6 cooled 6 melts of about 100 atoms (starting temperature 3900 to 4400 K) at 87 to 97 K/ps, with its pressure corrected to DFT's, to 45% of their starting temperature, and then to 300 K in a few ps. VASP, in r²SCAN+rVV10 without spin, then relaxed each glass's atoms and volume at 0 K. Springs kept the hot anions from pairing. So fast a quench leaves more disorder than a real glass has, and the composition may really crystallise or unmix.", "cells": 6, "density": {"method": "The volume that VASP's r²SCAN+rVV10 gave after the learned potential's quench.", "known_error": "It was 4% from the measured density (root mean square) in 45 oxide glasses and dense films.", "g_per_cm3": 4.77}, "thermal_conductivity": {"method": "Calculated by the harmonic theory of Allen and Feldman, in r²SCAN+rVV10 without spin, by our plane-wave PAW DFT code. That relaxed each cell's atoms again at its volume, to 0.003 eV/Å, and found its force constants by perturbation theory, at 500 eV and Γ. They were interpolated to 4×4×4 wavevectors, with the long-ranged forces of the Born charges. A mode's diffusivity sums its couplings to the others by the heat flux, and we gave that sum's delta function a Gaussian's standard deviation of 1.4 meV, which is four spacings of the lower half of the modes. The modes have Bose–Einstein statistics, and the structure is frozen at every temperature. Anharmonicity, the long free paths of sound waves, any electrons' heat and a film's interfaces are left out.", "known_error": "It usually reads low, and it failed its check on films. For about 55 bulk oxide glasses at room temperature, it gave a median 0.8 of the measured value, and 0.65 to 1.1 for eight in ten. About a quarter of those were measured as diffusivities, which we multiplied by our own heat capacities. For 19 oxide and nitride films the median was 0.8 too, but that range was 0.5 to 1.6, and it predicted the changes between one laboratory's films no better than assuming none. In–Zn and In–Ga–Zn oxides read 0.45 to 0.75, and no oxide of Hf or Zr could be checked. Other temperatures are nearly unchecked, and the cold values can be much lower still, as Si₃N₄'s was at 100 K.", "numerical_tests": "In tests on three to fourteen oxide cells each, other k-points, a higher cutoff or HSE06 moved the value at 300 K by under 2%. Twice the atoms moved Al₂O₃'s by 2%, and SiO₂'s by −1 ± 8%. VASP's force constants, with our own sum, agreed within 3% in two cells.", "at_300_k_w_per_m_k": 0.752, "its_standard_error_over_the_cells": 0.02, "by_cell_at_300_k_w_per_m_k": {"1": 0.747, "2": 0.745, "3": 0.768, "4": 0.812, "5": 0.691, "6": 0.748}, "thermal_diffusivity_at_300_k_mm2_per_s": 0.348, "by_temperature_w_per_m_k": {"100 K": 0.352, "150 K": 0.498, "200 K": 0.608, "250 K": 0.69, "300 K": 0.752, "400 K": 0.836, "500 K": 0.887, "600 K": 0.919}}, "minimum_thermal_conductivity": {"method": "Cahill and Pohl's formula, for comparison, with the speeds of sound from Voigt's averages of VASP's r²SCAN+rVV10 elastic constants. For those a learned potential proposed how the ions follow a strain.", "known_error": "For about 75 oxides and nitrides, the value at 300 K was a median 1.0 times the measured one, and 0.7 to 1.6 for eight in ten. Such cells' Young's moduli average about a fifth under the measured ones, so the speeds are probably a tenth low.", "longitudinal_and_transverse_speeds_km_per_s": [5.55, 3.04], "at_300_k_w_per_m_k": 1.0, "at_high_temperature_w_per_m_k": 1.2}, "thermodynamics": {"method": "Our harmonic sums over the same r²SCAN+rVV10 modes of our DFT code, at constant volume.", "known_error": "They weren't checked against measurements. They leave out anharmonicity, expansion, the glass transition and the configurational entropy.", "heat_capacity_j_per_g_k": {"100 K": 0.165, "150 K": 0.258, "200 K": 0.337, "250 K": 0.401, "300 K": 0.453, "400 K": 0.527, "500 K": 0.574, "600 K": 0.605}, "vibrational_entropy_at_300_k_j_per_k_and_mole_of_atoms": 15.7, "zero_point_energy_mev_per_atom": 90.0}, "vibrations": {"method": "Our sums over the same harmonic r²SCAN+rVV10 modes and Allen–Feldman diffusivities of our DFT code, with the cells pooled. A participation ratio is 1 where all atoms share a mode's energy equally.", "known_error": "They weren't checked against measurements. In four cells of various glasses, VASP's wavenumbers agreed within about 5 cm⁻¹ (root mean square). So small a cell describes the lowest band poorly, and overstates a localised mode's participation ratio.", "columns": ["per cent of the modes", "their mean diffusivity in mm²/s", "per cent of the conductivity at 300 K", "their mean participation ratio at Γ", "per cent of the infrared intensity at Γ, by the Born charges of every cell"], "by_wavenumber_per_cm": {"0 to 100": [6.5, 0.626, 17.7, 0.17, 0.6], "100 to 200": [13.8, 0.422, 24.5, 0.32, 2.5], "200 to 300": [13.2, 0.365, 18.9, 0.41, 4.6], "300 to 400": [12.9, 0.315, 14.2, 0.41, 8.2], "400 to 500": [11.8, 0.276, 9.9, 0.38, 11.4], "500 to 600": [9.7, 0.25, 6.2, 0.32, 10.7], "600 to 700": [7.5, 0.229, 3.6, 0.26, 9.8], "700 to 800": [6.1, 0.185, 1.9, 0.21, 10.0], "800 to 900": [5.5, 0.166, 1.2, 0.13, 12.6], "900 to 1000": [5.7, 0.181, 1.0, 0.12, 12.7], "1000 to 1100": [4.7, 0.187, 0.7, 0.11, 10.6], "1100 to 1200": [2.3, 0.161, 0.2, 0.05, 5.8], "1200 to 1300": [0.2, 0.088, 0.0, 0.02, 0.6]}}, "dielectric_response": {"method": "Perturbation theory in r²SCAN+rVV10 by our DFT code, on a shifted 2×2×2 mesh, with the ions' part from the harmonic modes at Γ. One soft mode can dominate that part in a cell, so these are medians over every cell.", "known_error": "These weren't themselves checked against measurements. In 356 oxide cells both constants were a median 2% above those of a method in VASP, whose static constant erred by about 25% against measured oxides. That one was 1.6 to 1.8 times too high for five of nine films with much La or Zr, and only 0.4 to 0.6 of the four highest measured constants, those of Nb₂O₅, SrTa₂O₆, LaLuO₃ and a bismuth borate.", "electronic_dielectric_constant": 3.13, "static_dielectric_constant": 9.63, "mean_born_charges_e": {"Al": 2.86, "Hf": 4.45, "N": -2.37, "O": -1.96, "Si": 3.35}}, "run_times": ["r²SCAN+rVV10 relaxation, perturbation theory with a field and Allen–Feldman sums in our DFT code, 6 runs (97 to 102 atoms): 493 to 571 s each on 16 vCPUs (AMD EPYC, Intel Xeon)."]}